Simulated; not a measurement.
{"formula": "Cu2MgSnTe4", "space_group": "Pmn2_1", "property": "Bader charges", "method": {"name": "r²SCAN+rVV10, with Bader's analysis of the density", "program": "our DFT code", "known_error": "In our tests on over 100 crystals, our DFT code's and VASP's mean charges of an element differed by 0.01 e in the median, and by about 0.3 e at most, in perchlorates, where our DFT code's match a calculation with all the electrons."}, "notes": ["A Bader charge is not an oxidation state: in a salt it's usually smaller, and in an alloy it also counts how the atoms share the space.", "Our own script averages the atoms' charges, and gives any maximum of the density on a bond between two like atoms of a non-metal or metalloid to those atoms.", "The values leave out spin–orbit coupling.", "The remaining notes are on the crystal's structure and ground state.", "r²SCAN+rVV10 puts Cu's and Ag's filled d levels too high, so such a compound's gap is typically 0.6 to 1.1 eV too narrow, and can close.", "With spin–orbit coupling a gap in r²SCAN+rVV10 is usually too narrow, so it needn't be nearer the real one than the gap without."], "structure": {"cell": {"a": 8.724, "b": 7.537, "c": 7.184}, "sites": [["Cu", "4b", 0.2505, 0.1677, 0], ["Mg", "2a", 0, 0.662, 0.0028], ["Sn", "2a", 0, 0.3326, 0.502], ["Te", "2a", 0, 0.3082, 0.1133], ["Te", "2a", 0, 0.6863, 0.6146], ["Te", "4b", 0.2495, 0.8534, 0.1428]], "relaxed_in": "r²SCAN+rVV10", "starting_structure": "a calculated one from the Open Quantum Materials Database"}, "values": {"mean_charges_e": {"Cu": 0.22, "Mg": 1.59, "Sn": 0.77, "Te": -0.7}, "mean_basin_volumes_Å3": {"Cu": 17.1, "Mg": 7.7, "Sn": 26.2, "Te": 42.0}}, "ground_state": {"method": "r²SCAN+rVV10", "program": "our DFT code", "energy_above_hull_meV_per_atom": 35, "magnetic_order": "none"}, "run_times": {"this_property": ["Our DFT code, r²SCAN+rVV10 single point with Bader charges (16 atoms, 96 k-points): 25 s on 16 vCPUs (AMD EPYC)."]}}